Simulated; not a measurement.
{"material": "P4/mmm MnIr(110) on Pnma NiGe(101)", "family": "joints between two conductors", "design": {"substrate": "NiGe", "film": "MnIr", "fit": 1}, "method": "One abrupt interface between two stoichiometric slabs in vacuum, at 0 K, with the film strained to the substrate. Indices are on the axes of each space group's standard setting. Each crystal was relaxed beforehand in r²SCAN+rVV10 in VASP. The learned potential PET-MAD ranked its faces and endings, and with D3 chose the arrangement, and but for magnetic metals and some other magnets set the film's thinning and inner displacements and each slab's far face, which DFT holds as they are. r²SCAN+rVV10 in our DFT code (PAW, 480 eV, dipole correction) relaxed up to 6 Å on each side of the interface, and the same atoms of each slab alone, for up to three pairs of endings. The values are those of the pair with the highest work of separation less the cost of its two cuts, which is the potential's less what the bare slabs gain in DFT.", "check_against_measurements": {"summary": "The works were compared with published values for 30 pairs. The 6 pairs of solid elements, whose values rest on estimated surface energies, were 0.27 J/m² off (root mean square), but the 24 of a metal on a carbide, nitride or boride, mostly measured as liquid drops and then raised by 28% (the median by which the solid metals' calculated surface energies exceed their liquids' measured surface tensions), were 1.3 J/m² too high on average, and their differences hardly beat predicting none (1.15 against 1.26 J/m²). The work functions of 41 faces, nearly all of elements, were 0.31 eV off, and 0.11 eV too low on average. Works between other compounds, and the distance, are unchecked. About a fifth of the library was added after this comparison: most of its magnets, ordered alloys and semimetals, every crystal of over 24 atoms, and those with Pr, Nd or a noble gas.", "properties": {"work of separation": {"bar": "missed, with an error in a change of 1.18 J/m², against a bar of 0.45 and 1.44 for predicting no change", "least_change_taken_as_resolved": "1.45 J/m²"}, "contact potential": {"bar": "missed, with an error in a change of 0.41 eV, against a bar of 0.30 and 0.82 for predicting no change", "least_change_taken_as_resolved": "0.45 eV"}}}, "warnings": ["r²SCAN often makes a magnetic metal's moments too large, as it may MnIr's.", "Nothing tests how far the two crystals would react in time, or whether this interface could be grown. Other faces, endings or oxygen contents can give very different values."], "substrate": {"formula": "NiGe", "space_group": "Pnma", "lattice_lengths_A": [5.315, 3.426, 5.777], "face": "(101)", "cells_in_the_ending": 1, "outer_planes_before_relaxing": "Ge, Ni₂Ge at 0.8 Å, Ni₂Ge at 2.3 Å", "on_the_relaxed_bare_face": "each element's outermost atom lies at a depth of 0.0 Å for Ge and 0.8 Å for Ni", "bare_work_function_eV": 5.0}, "film": {"formula": "MnIr", "space_group": "P4/mmm", "lattice_lengths_A": [2.728, 2.728, 3.598], "face": "(110)", "cells_in_the_ending": 1, "outer_planes_before_relaxing": "MnIr, MnIr at 1.9 Å", "on_the_relaxed_bare_face": "each element's outermost atom lies at a depth of 0.0 Å for Mn and 0.2 Å for Ir", "note": "The lattice lengths are the unstrained crystal's, and the bare levels the strained film's.", "bare_work_function_eV": 4.88}, "fit": "2 cells of MnIr(110) on 1 of NiGe(101), with [001] along [010], in 26.9 Å² and 48 atoms; the film is strained by +1.7% and −4.8% in the plane and +1.7% along its normal", "values": {"work_of_separation_J_per_m2": 4.06, "shortest_distance_across_A": 2.43, "contact_potential_eV": -0.12}, "standard_errors": {"contact_potential_eV": 0.13, "shortest_distance_across_A": 0.01}, "definitions": {"work_of_separation_J_per_m2": "The energy to part the interface into two relaxed slabs, with the film still strained.", "shortest_distance_across_A": "The shortest distance between an atom of the substrate and one of the film.", "contact_potential_eV": "The film's work function less the substrate's, on the bare faces that join.", "standard_errors": "Rough allowances for tied endings, a field in a slab, charge in r²SCAN's bands or a semimetal's gap on the k-mesh. They aren't statistical, and leave out the method's own error."}, "search": ["the learned potential PET-MAD, with D3's dispersion, relaxed 32 placings of 2 pairs of endings, and has a work of separation of 4.20 J/m² for this one", "NiGe ends, before relaxing and in one cell of its face, in Ge, Ni₂Ge at 0.8 Å, Ni₂Ge at 2.3 Å", "MnIr ends, before relaxing and in one cell of its face, in MnIr, MnIr at 1.9 Å", "MnIr's (110) is (100) on the fcc-like axes that are often used for it", "the potential has no spin, and was given V in place of Mn", "in the search, magnetic MnIr kept its bulk's structure throughout"], "other_endings": ["in the same DFT with NiGe ending in Ni₂Ge, Ge at 0.8 Å, Ge at 1.6 Å, Ni₂Ge at 2.4 Å, which ranks 0.12 J/m² behind: contact potential +0.14 eV and work of separation 4.06 J/m², with a bare work function of 4.74 eV for NiGe and Ir–Ni nearest across (its joined cell's furthest atom, of Mn, moved 0.25 Å)", "another pair of endings ties with the first, in this ranking or in the potential's alone, so its values could have come first"], "bonding": "shortest distance across 2.43 Å (Ir–Ge, the film's atom first); contacts within 1.17 times their covalent radii and 0.7 Å of both atoms' shortest: Ir–Ge 11.2 per nm² at 2.43–2.77 Å, Mn–Ge 14.9 per nm² at 2.52–2.78 Å, Ir–Ni 11.2 per nm² at 2.60–2.88 Å, Mn–Ni 11.2 per nm² at 2.71–3.08 Å", "magnetism": ["bulk MnIr is antiferromagnetic, with 3.4 µB on Mn, which came lowest from 6 collinear starts in VASP's r²SCAN before it was relaxed, by 252 meV for each magnetic atom; longer and non-collinear orders weren't tried, and the real crystal's may differ", "in our DFT code's spheres, which differ from VASP's, its magnetic atoms nearest the interface have 3.3 to 3.8 µB on Mn, against 3.9 µB on Mn at the bare face; inside the slab they have 3.3 µB on Mn", "MnIr's cells are counted as magnetic ones, and its slab's moments needn't cancel", "with spins started as in the bulk, the joined cell has 0.7 µB, and its parts 0.2"], "moments_of_the_structures_atoms_bohr_magnetons": [-0.0, -0.0, -0.01, -0.01, -0.01, -0.0, 0.0, 0.0, -0.0, 0.0, -0.0, -0.01, 0.01, 0.0, -0.0, -0.0, 0.0, 0.0, 0.03, 0.02, -0.02, 0.26, -0.01, -0.02, 0.08, -3.8, 3.48, 0.11, 0.02, -3.32, 3.33, -0.01, -0.05, -3.34, 3.31, 0.08, 0.07, -3.8, 3.47, 0.13, 0.01, -3.32, 3.34, -0.02, -0.08, -3.35, 3.79, 0.11], "structure": {"cell_A": [[3.426, 0.0, 0.0], [0.0, 7.85, 0.0], [0.0, 0.0, 35.84]], "symbols": "Ge Ge Ni Ni Ni Ni Ge Ge Ge Ge Ni Ni Ni Ni Ge Ge Ge Ge Ni Ni Ni Ni Ge Ge Ir Mn Mn Ir Ir Mn Mn Ir Ir Mn Mn Ir Ir Mn Mn Ir Ir Mn Mn Ir Ir Mn Mn Ir", "substrate_atoms": 24, "positions_from_the_learned_potential_A": [[0.85, 4.12, 6.78], [0.86, 0.81, 7.37], [2.57, 2.49, 7.52], [0.86, 6.34, 7.69], [2.57, 0.15, 8.98], [0.86, 4.0, 9.12], [2.57, 5.66, 9.12], [2.57, 2.46, 9.82], [0.86, 0.37, 10.63], [0.86, 5.03, 11.33], [2.57, 6.68, 11.4], [0.86, 2.71, 11.46], [2.57, 4.51, 12.98], [0.86, 0.48, 12.97], [2.57, 2.14, 12.99], [2.57, 6.81, 13.73], [0.86, 4.78, 14.72], [0.86, 1.55, 15.2], [2.57, 3.17, 15.1], [0.86, 7.1, 15.4], [2.57, 1.17, 16.76], [0.86, 5.14, 17.14], [2.57, 6.81, 17.05], [2.57, 3.5, 17.37], [2.57, 3.79, 29.06], [0.86, 1.83, 29.06], [0.86, 3.79, 27.1], [2.57, 1.83, 27.1], [2.57, 3.79, 25.14], [0.86, 1.83, 25.14], [0.86, 3.79, 23.18], [2.57, 1.83, 23.18], [2.57, 3.79, 21.21], [0.86, 1.83, 21.21], [0.86, 3.79, 19.25], [2.57, 1.83, 19.25], [2.57, 7.71, 29.06], [0.86, 5.75, 29.06], [0.86, 7.71, 27.1], [2.57, 5.75, 27.1], [2.57, 7.71, 25.14], [0.86, 5.75, 25.14], [0.86, 7.71, 23.18], [2.57, 5.75, 23.18], [2.57, 7.71, 21.21], [0.86, 5.75, 21.21], [0.86, 7.71, 19.25], [2.57, 5.75, 19.25]], "relaxed_positions_A": [[0.85, 4.12, 6.78], [0.86, 0.81, 7.37], [2.57, 2.49, 7.52], [0.86, 6.34, 7.69], [2.57, 0.15, 8.98], [0.86, 4.0, 9.12], [2.57, 5.66, 9.12], [2.57, 2.46, 9.82], [0.86, 0.37, 10.63], [0.86, 5.03, 11.33], [2.57, 6.68, 11.4], [0.86, 2.71, 11.46], [2.57, 4.49, 12.97], [0.86, 0.49, 12.96], [2.57, 2.16, 13.05], [2.57, 6.84, 13.73], [0.86, 4.81, 14.62], [0.86, 1.58, 15.23], [2.57, 3.23, 15.22], [0.86, 7.13, 15.39], [2.57, 1.1, 16.78], [0.86, 5.0, 16.97], [2.57, 6.7, 17.03], [2.57, 3.41, 17.51], [2.57, 3.69, 29.05], [0.85, 1.73, 29.05], [0.85, 3.69, 27.09], [2.57, 1.73, 27.09], [2.57, 3.69, 25.12], [0.85, 1.73, 25.12], [0.85, 3.7, 23.18], [2.57, 1.72, 23.17], [2.57, 3.7, 21.26], [0.85, 1.73, 21.21], [0.85, 3.69, 19.34], [2.57, 1.75, 19.3], [2.57, 7.62, 29.05], [0.85, 5.65, 29.05], [0.85, 7.62, 27.09], [2.57, 5.65, 27.09], [2.57, 7.62, 25.12], [0.85, 5.65, 25.12], [0.85, 7.62, 23.12], [2.57, 5.66, 23.17], [2.57, 7.61, 21.14], [0.85, 5.67, 21.16], [0.86, 7.68, 19.0], [2.57, 5.62, 19.2]], "largest_force_eV_per_A": 0.052}, "run_times": ["structure search with the learned potential PET-MAD and D3 (48 atoms): 125 s on 16 vCPUs (AMD EPYC).", "r²SCAN+rVV10 relaxation of a slab in our DFT code, 5 runs (24 to 48 atoms): 26 to 352 s each on 16 vCPUs (AMD EPYC).", "r²SCAN+rVV10 single point of a slab in our DFT code, 5 runs (24 to 48 atoms): 26 to 199 s each on 16 vCPUs (AMD EPYC, Intel Xeon)."]}